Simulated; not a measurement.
{"formula": "CuNbO3F", "space_group": "P-1", "property": "infrared spectrum", "method": {"name": "r²SCAN, from the harmonic vibrations at Γ and the Born charges, with those charges from Berry phases, and with the electronic permittivity in HSE06", "program": "dft", "known_error": "In our tests of r²SCAN on 200 measured infrared and Raman lines of 41 crystals, half of the frequencies were within 1.6% and nine in ten within 7%, soft ones worst, but no intensity was compared with a measurement; none of those tests was on a magnet."}, "notes": ["In our tests HSE06's electronic permittivity was 5% below the measured one in MnO, and 7 to 25% below PBEsol+U's in four oxides.", "By symmetry, the optical modes are 18Ag, seen in Raman spectra alone; and 15Au, seen in infrared spectra alone.", "The lines are at their harmonic, transverse frequencies. Stability away from Γ wasn't calculated. Intensities are areas, averaged over directions and for a mole of the formula as it's written. A relative one has the largest as 100, and is null where symmetry forbids the line. Only the main shares of the kinetic energy are given. A line with no motion named may still stretch bonds.", "The remaining notes are on the crystal's structure and ground state.", "r²SCAN can choose the wrong magnetic order, or give one to a crystal that really has none."], "caution": "The crystal's structure or ground state is in some doubt; see the notes after the results.", "values": {"infrared_active_lines": 15, "strongest_line_cm-1": 527, "its_intensity_km_per_mol": 1412, "total_intensity_km_per_mol": 6140, "highest_polar_longitudinal_frequency_cm-1": 1019, "lines": [{"frequency_cm-1": 100, "symmetry": "Ag", "relative_intensity": null, "raman_active": true, "kinetic_energy": "Cu 79%"}, {"frequency_cm-1": 112, "symmetry": "Au", "relative_intensity": 1, "raman_active": false, "kinetic_energy": "Cu 61%, Nb 33%"}, {"frequency_cm-1": 123, "symmetry": "Ag", "relative_intensity": null, "raman_active": true, "kinetic_energy": "Nb 37%, F 23%, Cu 22%"}, {"frequency_cm-1": 144, "symmetry": "Ag", "relative_intensity": null, "raman_active": true, "kinetic_energy": "Nb 69%"}, {"frequency_cm-1": 151, "symmetry": "Ag", "relative_intensity": null, "raman_active": true, "kinetic_energy": "Cu 48%, Nb 31%"}, {"frequency_cm-1": 160, "symmetry": "Au", "relative_intensity": 11, "raman_active": false, "kinetic_energy": "O 42%, Cu 24%, F 23%"}, {"frequency_cm-1": 170, "symmetry": "Ag", "relative_intensity": null, "raman_active": true, "kinetic_energy": "Nb 50%, F 24%, O 17%"}, {"frequency_cm-1": 191, "symmetry": "Au", "relative_intensity": 6, "raman_active": false, "kinetic_energy": "O 44%, Cu 30%, Nb 16%"}, {"frequency_cm-1": 198, "symmetry": "Ag", "relative_intensity": null, "raman_active": true, "kinetic_energy": "O 45%, F 27%, Cu 23%"}, {"frequency_cm-1": 216, "symmetry": "Au", "relative_intensity": 5, "raman_active": false, "kinetic_energy": "F 76%"}, {"frequency_cm-1": 225, "symmetry": "Ag", "relative_intensity": null, "raman_active": true, "kinetic_energy": "O 39%, F 30%, Cu 16%"}, {"frequency_cm-1": 257, "symmetry": "Au", "relative_intensity": 5, "raman_active": false, "kinetic_energy": "O 85%"}, {"frequency_cm-1": 273, "symmetry": "Ag", "relative_intensity": null, "raman_active": true, "kinetic_energy": "O 63%, F 25%"}, {"frequency_cm-1": 289, "symmetry": "Ag", "relative_intensity": null, "raman_active": true, "kinetic_energy": "O 64%, F 23%"}, {"frequency_cm-1": 292, "symmetry": "Au", "relative_intensity": 16, "raman_active": false, "kinetic_energy": "O 64%, F 15%"}, {"frequency_cm-1": 300, "symmetry": "Au", "relative_intensity": 2, "raman_active": false, "kinetic_energy": "O 48%, F 46%"}, {"frequency_cm-1": 300, "symmetry": "Ag", "relative_intensity": null, "raman_active": true, "kinetic_energy": "O 72%, F 20%"}, {"frequency_cm-1": 322, "symmetry": "Au", "relative_intensity": 33, "raman_active": false, "kinetic_energy": "O 54%, Cu 24%, F 16%"}, {"frequency_cm-1": 354, "symmetry": "Ag", "relative_intensity": null, "raman_active": true, "kinetic_energy": "Cu 33%, F 26%, O 21%"}, {"frequency_cm-1": 368, "symmetry": "Au", "relative_intensity": 2, "raman_active": false, "kinetic_energy": "Cu 36%, O 30%, Nb 27%"}, {"frequency_cm-1": 390, "symmetry": "Ag", "relative_intensity": null, "raman_active": true, "kinetic_energy": "O 63%, Cu 20%"}, {"frequency_cm-1": 398, "symmetry": "Ag", "relative_intensity": null, "raman_active": true, "kinetic_energy": "F 53%, O 24%, Cu 17%"}, {"frequency_cm-1": 407, "symmetry": "Au", "relative_intensity": 32, "raman_active": false, "kinetic_energy": "O 71%, Nb 23%"}, {"frequency_cm-1": 434, "symmetry": "Au", "relative_intensity": 43, "raman_active": false, "kinetic_energy": "F 63%, O 28%"}, {"frequency_cm-1": 448, "symmetry": "Ag", "relative_intensity": null, "raman_active": true, "kinetic_energy": "O 74%, F 16%", "motion": "stretches Cu–O"}, {"frequency_cm-1": 473, "symmetry": "Ag", "relative_intensity": null, "raman_active": true, "kinetic_energy": "O 87%"}, {"frequency_cm-1": 500, "symmetry": "Au", "relative_intensity": 36, "raman_active": false, "kinetic_energy": "O 85%", "motion": "stretches Cu–O"}, {"frequency_cm-1": 527, "symmetry": "Au", "relative_intensity": 100, "raman_active": false, "kinetic_energy": "O 89%", "motion": "stretches Nb–O"}, {"frequency_cm-1": 640, "symmetry": "Ag", "relative_intensity": null, "raman_active": true, "kinetic_energy": "O 96%", "motion": "stretches Nb–O"}, {"frequency_cm-1": 643, "symmetry": "Au", "relative_intensity": 73, "raman_active": false, "kinetic_energy": "O 87%", "motion": "stretches Nb–O and Cu–O"}, {"frequency_cm-1": 721, "symmetry": "Ag", "relative_intensity": null, "raman_active": true, "kinetic_energy": "O 91%", "motion": "stretches Nb–O and Cu–O"}, {"frequency_cm-1": 917, "symmetry": "Au", "relative_intensity": 69, "raman_active": false, "kinetic_energy": "O 92%", "motion": "stretches Nb–O and Cu–O"}, {"frequency_cm-1": 940, "symmetry": "Ag", "relative_intensity": null, "raman_active": true, "kinetic_energy": "O 89%", "motion": "stretches Nb–O and Cu–O"}]}, "structure": {"cell": {"a": 3.779, "b": 6.62, "c": 6.593, "alpha": 66.76, "beta": 86.75, "gamma": 81.34}, "sites": [["Cu", "2i", 0.2136, 0.3552, 0.1914], ["Nb", "2i", 0.2352, 0.1641, 0.7798], ["O", "2i", 0.1759, 0.3955, 0.8878], ["O", "2i", 0.2217, 0.3079, 0.4892], ["O", "2i", 0.2516, 0.9179, 0.1458], ["F", "2i", 0.3331, 0.85, 0.7588]], "relaxed_in": "r²SCAN", "starting_structure": "a measured one from the Crystallography Open Database"}, "ground_state": {"method": "r²SCAN", "program": "dft", "energy_above_hull_meV_per_atom": 27, "magnetic_order": "antiferromagnetic"}, "notes_on_the_results": {"notes": ["The Born charges, as means over directions and each element's atoms, are 2.22 for Cu, 6.08 for Nb, −2.29 for O and −1.44 for F.", "The remaining notes are on the crystal's structure and ground state.", "Without a U, the gap in r²SCAN of a compound with moments on an open d shell can be several times too narrow."]}, "run_times": {"this_property": ["r²SCAN finite-difference Γ-point phonons with their ground state (24 atoms, 56 k-points, spin-polarised): 66 min on 16 vCPUs (AMD EPYC).", "r²SCAN single point with Berry-phase polarisation, 37 runs (24 atoms, 96 k-points, spin-polarised): 2.2 to 4.4 min each on 16 vCPUs, summing to 2.1 h.", "HSE06 single point (24 atoms, 16 k-points, spin-polarised): 43 s on 16 vCPUs (AMD EPYC).", "HSE06 DFPT permittivity and Born charges with their ground state (24 atoms, 16 k-points, spin-polarised): 14 min on 32 vCPUs (AMD EPYC).", "Together these used 59 vCPU-hours."]}}